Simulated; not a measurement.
{"formula": "TiCrRh6", "space_group": "P4/mmm", "property": "magnetic ordering temperature, exchange couplings and magnons", "method": {"name": "r²SCAN linear response, with a classical Monte Carlo", "program": "The DFT code and UppASD 6.0.2"}, "notes": ["The spins are turned slightly, with all the electrons free to relax, and the energy is mapped on E = −Σ J e·e over pairs of unit vectors, so a positive J favours parallel spins.", "The Curie–Weiss temperature is much rougher than an ordering temperature, and can have the wrong sign where couplings compete.", "A coupling's neighbours are the number of such pairs that an atom of its first site has, on average.", "The remaining notes are on the crystal's structure and ground state.", "r²SCAN puts the magnetic metals Cr, Fe and Co too low in energy beside many of their compounds, so one that has been made can seem unstable, most of all where that element is among its competing phases.", "r²SCAN can give a metal moments that are too large, or that the real one lacks, and can choose the wrong order."], "caution": "Some of these results are doubtful; see the notes after them.", "values": {"neel_temperature_K": 384, "mean_field_temperature_K": 479, "curie_weiss_temperature_K": -76, "model_keeps_the_order": true, "magnon_bandwidth_meV": 251, "fastest_magnon_speed_km_per_s": 60, "mean_spins_with_what_they_induce_μB": {"Cr": 1.88}, "chief_couplings": [{"pair": "Cr–Cr", "distance_Å": 3.81, "neighbours": 2, "spins": "opposed", "J_meV": -2.4}, {"pair": "Cr–Cr", "distance_Å": 5.38, "neighbours": 4, "spins": "parallel", "J_meV": 15.1}, {"pair": "Cr–Cr", "distance_Å": 6.59, "neighbours": 8, "spins": "opposed", "J_meV": -8.8}, {"pair": "Cr–Cr", "distance_Å": 7.61, "neighbours": 2, "spins": "parallel", "J_meV": -7.8}, {"pair": "Cr–Cr", "distance_Å": 7.61, "neighbours": 4, "spins": "parallel", "J_meV": -4.7}, {"pair": "Cr–Cr", "distance_Å": 9.32, "neighbours": 8, "spins": "parallel", "J_meV": -0.35}, {"pair": "Cr–Cr", "distance_Å": 10.76, "neighbours": 8, "spins": "parallel", "J_meV": 5.4}, {"pair": "Cr–Cr", "distance_Å": 10.76, "neighbours": 4, "spins": "parallel", "J_meV": -1.1}, {"pair": "Cr–Cr", "distance_Å": 16.13, "neighbours": 4, "spins": "parallel", "J_meV": -1.0}]}, "structure": {"cell": {"a": 5.376, "c": 3.807}, "sites": [["Ti", "1a", 0, 0, 0], ["Cr", "1c", 0.5, 0.5, 0], ["Rh", "2f", 0, 0.5, 0], ["Rh", "4k", 0.2527, 0.2527, 0.5]], "relaxed_in": "r²SCAN", "starting_structure": "a calculated one from the Alexandria database"}, "ground_state": {"method": "r²SCAN", "program": "dft", "energy_above_hull_meV_per_atom": 17, "magnetic_order": "antiferromagnetic"}, "notes_on_the_results": {"notes": ["In this calculation it is a metal. The moment on Ti (0.23 μB) counts as induced, and not as a spin. Induced moments are by Hirshfeld's partitioning.", "All of one atom's couplings add up to: Cr +124 meV. In such a sum each counts as positive where it favours this order. The model fades them out between 12 and 24 Å, and each sum is of the faded ones, though the chief couplings are given whole. In the model, parallel spins lie 72 meV per spin above this order, with the structure held.", "In the model this order is stable against every small turn, so no spiral, canting or other order lies lower.", "Couplings that oppose this order cancel 34% of those that favour it. The Monte Carlo's figure is sensitive to errors in that share.", "The magnons are from linear spin-wave theory without anisotropy. The higher magnons would be broadened by the electrons' spin flips.", "The response is on a k-mesh of 567 points, with a smearing of 0.1 eV.", "A metal's distant couplings converge slowly. In our test on 142 metals of up to 16 atoms, by the force theorem, a k-mesh 1.5 times as fine, with the couplings faded out by 36 Å, changed the mean-field temperature by a median 1%. It changed those stiffnesses and magnon speeds that we would give as values by a median 3%, and one in ten by over 14%, and it reversed the order's stability against small turns in 9 of the metals."]}, "run_times": {"this_property": ["r²SCAN single point (16 atoms, 64 k-points, spin-polarised, light settings): 15 s on 4 vCPUs (AMD EPYC).", "r²SCAN single point with exchange couplings (16 atoms, 567 k-points, spin-polarised): 6.0 min on 16 vCPUs (Intel Xeon).", "UppASD, classical Heisenberg Monte Carlo temperature scan with the model's ground state and spin waves (2 spins and 512 couplings per cell, supercells of some thousands of spins): 4.9 min on 2 vCPUs (AMD EPYC).", "Together these used 1.8 vCPU-hours."]}}